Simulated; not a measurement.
{"formula": "Ag2Cr3NbS8", "space_group": "P222_1", "property": "electric field gradients and quadrupole couplings", "method": {"name": "r²SCAN", "program": "dft", "known_error": "In our tests on 74 crystals, none a known magnet or with a U, 83 quadrupole couplings lay typically 10% from the measured ones, but small ones can be far off, and in four salts with nearly degenerate d orbitals Fe's Mössbauer splittings were mostly 1.6 to 3 times too large."}, "notes": ["The gradients are for atoms at rest. Vzz is the tensor's principal value of largest size. A coupling is the size of eQVzz/h, for the isotope's tabulated quadrupole moment Q (Stone, IAEA, INDC(NDS)-0833, 2021). A site's number counts its element's sites in the structure's order.", "The gradients are those of the magnetic state, whose order, uneven filling of the orbitals or slight distortion can give a site a gradient or an asymmetry that the structure's symmetry forbids. Where it makes a site's atoms differ, the largest is given. An NQR line leaves out the hyperfine field of that order, which would split it.", "The remaining notes are on the crystal's structure and ground state.", "r²SCAN can choose the wrong magnetic order, or give one to a crystal that really has none."], "caution": "Some of these results are doubtful; see the notes after them.", "values": {"sites": {"Ag": {"Vzz_1e21_V_per_m2": -4.25, "asymmetry": 0.78}, "Cr1": {"Vzz_1e21_V_per_m2": -0.66, "asymmetry": 0.96, "isotope": "53Cr", "quadrupole_coupling_size_MHz": 2.4, "highest_NQR_line_MHz": 1.37}, "Cr2": {"Vzz_1e21_V_per_m2": 1.6, "asymmetry": 0.84, "isotope": "53Cr", "quadrupole_coupling_size_MHz": 5.79, "highest_NQR_line_MHz": 3.22}, "Cr3": {"Vzz_1e21_V_per_m2": -1.99, "asymmetry": 0.99, "isotope": "53Cr", "quadrupole_coupling_size_MHz": 7.24, "highest_NQR_line_MHz": 4.16}, "Nb": {"Vzz_1e21_V_per_m2": -3.85, "asymmetry": 0.42, "Vzz_axis": "at 51° to its shortest bond (to S)", "isotope": "93Nb", "quadrupole_coupling_size_MHz": 29.8, "highest_NQR_line_MHz": 4.9}, "S1": {"Vzz_1e21_V_per_m2": 0.66, "asymmetry": 0.88, "isotope": "33S", "quadrupole_coupling_size_MHz": 1.11, "highest_NQR_line_MHz": 0.62}, "S2": {"Vzz_1e21_V_per_m2": -3.98, "asymmetry": 0.14, "isotope": "33S", "quadrupole_coupling_size_MHz": 6.68, "highest_NQR_line_MHz": 3.35}, "S3": {"Vzz_1e21_V_per_m2": -1.98, "asymmetry": 0.61, "isotope": "33S", "quadrupole_coupling_size_MHz": 3.32, "highest_NQR_line_MHz": 1.76}, "S4": {"Vzz_1e21_V_per_m2": -2.72, "asymmetry": 0.49, "isotope": "33S", "quadrupole_coupling_size_MHz": 4.57, "highest_NQR_line_MHz": 2.38}}}, "structure": {"cell": {"a": 7.217, "b": 7.299, "c": 10.254}, "sites": [["Ag", "4e", 0.2332, 0.2407, 0.3776], ["Cr", "2a", 0.2544, 0, 0], ["Cr", "2b", 0.2567, 0.5, 0], ["Cr", "2c", 0, 0.7513, 0.25], ["Nb", "2d", 0.5, 0.7299, 0.25], ["S", "4e", 0.0391, 0.2514, 0.9837], ["S", "4e", 0.2441, 0.4833, 0.7622], ["S", "4e", 0.25, 0.0282, 0.7636], ["S", "4e", 0.4816, 0.2491, 0.989]], "relaxed_in": "r²SCAN", "starting_structure": "a calculated one from the Materials Project"}, "ground_state": {"method": "r²SCAN", "program": "dft", "energy_above_hull_meV_per_atom": 10, "magnetic_order": "antiferromagnetic"}, "notes_on_the_results": {"notes": ["By Löwdin's projections, Nb's d orbitals hold 3.66 electrons, and dxy + dx²−y² − (dxz + dyz)/2 − dz² is −0.09, with z along the axis of Vzz. These counts move charge from anions to cations, so they compare only between sites with like neighbours, and to about 0.03 electron. A positive imbalance makes Vzz more positive, but uneven p orbitals, which aren't counted, often outweigh it.", "Where the asymmetry is near 1, Vzz's sign and axis say little.", "The remaining notes are on the crystal's structure and ground state.", "Calculated moments can open a gap as narrow as this crystal's in one that is really a metal, as r²SCAN's do in TaSe₂, though a real gap may also be wider."]}, "run_times": {"this_property": ["r²SCAN single point with electric field gradients (56 atoms, 36 k-points, spin-polarised): 1.9 min on 16 vCPUs (AMD EPYC).", "r²SCAN single point (56 atoms, 36 k-points, spin-polarised): 2.6 min on 16 vCPUs (AMD EPYC).", "Together these used 72 vCPU-minutes."]}}